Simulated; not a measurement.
{"formula": "Cu2C4N2H3SCl", "space_group": "P-1", "property": "relaxed structure and formation energy", "method": {"name": "r²SCAN+rVV10", "program": "dft", "known_error": "On molecular and organic crystals with hydrogen in our tests, none with a Hubbard U, it put 14 formation energies 0.1 eV per atom below their measured enthalpies, and made volumes 5% too small, on average. Its competing phases and elements may have used any of our builds. Put on one zero, their energies agreed within 0.13 meV per atom in nine of ten, but about one magnetic run in fifty ended in another state."}, "notes": ["DFT took every step of the relaxation. No distortion of lower symmetry was looked for, except any that an order of spins or orbitals brings, so the crystal may be unstable against one.", "The hull is built from a list of measured and predicted phases of these elements, in the same method. Most of those were relaxed by a learned potential and then loosely by DFT, which in a few left the potential's cell as it was.", "In our tests the cohesive energies of 22 transition metals missed by 0.4 eV per atom on average, and a compound carries its elements' errors in proportion.", "The formation energy leaves out zero-point energy, which matters with so much hydrogen.", "An organic compound can lie far above the hull and still keep, since its bonds change only over high barriers.", "A label such as Cu1 counts that element's sites, in the structure's order.", "The formation energy is relative to fcc Cu, graphite, N₂ molecules, H₂ molecules, orthorhombic S₈ and Cl₂ molecules.", "Our list of phases has no other structure of this formula, so none was compared.", "r²SCAN binds monovalent Cu in halides too weakly against divalent Cu and the metal, by 0.3 to 0.5 eV for each Cu atom in our tests against measurement. So it makes the real CuCl, CuBr and CuI unstable, and halides with less Cu too stable.", "r²SCAN+rVV10 puts Cu's and Ag's filled d levels too high, so such a compound's gap is typically 0.6 to 1.1 eV too narrow, and can close."], "values": {"formation_energy_eV_per_atom": -0.094, "energy_above_hull_meV_per_atom": 231, "cohesive_energy_eV_per_atom": 4.72, "band_gap_eV": 1.26, "gap_is_direct": false, "least_direct_gap_eV": 1.32, "density_g_per_cm3": 2.98, "volume_Å3_per_atom": 11.73, "magnetic_order": "none", "dimensions_of_bonding": 2, "is_polar": false, "nearest_neighbours_Å": {"C–H": 1.08, "C–N": 1.34, "C–S": 1.74, "Cu–N": 1.94, "Cu–Cl": 2.48}, "neighbours": {"Cu1": "1 N at 1.94 Å, 1 S at 2.16 Å (N–Cu–S 169°), 2 Cl at 2.63 and 2.85 Å and 2 Cu at 2.66 and 2.94 Å [CuNSCl₂, with angles of 77 to 169°]", "Cu2": "1 N at 1.99 Å, 2 S at 2.21 and 2.32 Å, 1 Cl at 2.48 Å and 1 Cu at 2.94 Å [CuNS₂Cl, with angles of 85 to 144°]", "C1": "1 H at 1.08 Å and 2 C at 1.38 Å (C–C–C 117°)", "C2 and C4": "1 H at 1.08 to 1.09 Å, 1 N at 1.34 Å and 1 C at 1.38 Å (N–C–C 122°)", "C3": "2 N at 1.35 Å (124° apart) and 1 S at 1.74 Å", "N1 and N2": "2 C at 1.34 to 1.35 Å (117 to 118° apart) and 1 Cu at 1.94 to 1.99 Å", "H1, H2 and H3": "1 C at 1.08 to 1.09 Å", "S": "1 C at 1.74 Å and 3 Cu (1 at 2.16, 1 at 2.21 and 1 at 2.32 Å)", "Cl": "3 Cu (1 at 2.48, 1 at 2.63 and 1 at 2.85 Å)"}, "shortest_distances_of_other_pairs_Å": {"Cu–C": 2.86}, "lowest_mixture_of_other_formulas": [{"formula": "NH4Cl", "space_group": "P-43m", "share_of_atoms": 0.346, "formation_energy_eV_per_atom": -0.706, "structure_is_from": "the Materials Project"}, {"formula": "C", "share_of_atoms": 0.308}, {"formula": "Cu3S2", "space_group": "P-42_1m", "share_of_atoms": 0.192, "formation_energy_eV_per_atom": -0.267, "structure_is_by_analogy": true}, {"formula": "N2", "space_group": "P4_2/mnm", "share_of_atoms": 0.096, "formation_energy_eV_per_atom": -0.047, "structure_is_from": "the Materials Project"}, {"formula": "Cu3Cl4", "space_group": "I-42m", "share_of_atoms": 0.034, "formation_energy_eV_per_atom": -0.725, "structure_is_from": "OQMD"}, {"formula": "Cu", "share_of_atoms": 0.024}], "energy_above_that_mixture_meV_per_atom": 231}, "measured": ["Measured at 298 K: a = 3.882 Å, b = 8.090 Å, c = 10.318 Å, α = 96.75°, β = 91.58° and γ = 93.73° (Hao et al., CrystEngComm, 2009; COD 7211853). The relaxed volume is 5.0% smaller. In the measured cell, the relaxed fractional coordinates put every atom within 0.23 Å of its measured place.", "Measured: volume 12.34 Å³/atom (298 K, diffraction)."], "structure": {"cell": {"a": 3.779, "b": 8.018, "c": 10.191, "alpha": 96.66, "beta": 92.84, "gamma": 95.11}, "sites": [["Cu", "2i", 0.0455, 0.429, 0.3782], ["Cu", "2i", 0.3607, 0.8982, 0.6091], ["C", "2i", 0.0073, 0.2432, 0.9082], ["C", "2i", 0.0787, 0.6284, 0.1634], ["C", "2i", 0.1319, 0.2346, 0.6496], ["C", "2i", 0.1678, 0.112, 0.8422], ["N", "2i", 0.0144, 0.6308, 0.292], ["N", "2i", 0.2286, 0.1059, 0.7134], ["H", "2i", 0.0457, 0.7537, -0.0119], ["H", "2i", 0.2027, 0.5195, 0.1206], ["H", "2i", 0.2517, 0.007, 0.8903], ["S", "2i", 0.1914, 0.2217, 0.481], ["Cl", "2i", 0.4637, 0.7237, 0.7907]], "relaxed_in": "r²SCAN+rVV10", "before_relaxation": {"source": "a measured one from the Crystallography Open Database", "space_group": "P-1", "cell": {"a": 3.882, "b": 8.09, "c": 10.318, "alpha": 96.75, "beta": 91.58, "gamma": 93.73}, "sites": [["Cu", "2i", 0.0961, 0.4309, 0.3738], ["Cu", "2i", 0.3564, 0.8952, 0.6082], ["C", "2i", 0.002, 0.2448, 0.9054], ["C", "2i", 0.0871, 0.6303, 0.1633], ["C", "2i", 0.119, 0.2339, 0.6514], ["C", "2i", 0.1539, 0.1132, 0.8402], ["N", "2i", 0.0304, 0.6319, 0.2902], ["N", "2i", 0.2198, 0.107, 0.711], ["H", "2i", 0.04, 0.7514, 0.006], ["H", "2i", 0.1913, 0.5402, 0.1202], ["H", "2i", 0.2139, 0.0257, 0.8854], ["S", "2i", 0.1847, 0.2218, 0.4834], ["Cl", "2i", 0.4751, 0.7219, 0.7912]]}}, "notes_on_the_results": {"notes": ["Through its 1 N, 1 S and 2 Cl, Cu1 shares edges with 2 Cu, and corners with 2 Cu (Cu–Cl–Cu 87°). Through its 1 N, 2 S and 1 Cl, Cu2 shares edges with 2 Cu, and corners with 2 Cu (Cu–S–Cu 113°). That count leaves out C.", "The strongest bonds, judged by their lengths, form layers, and the shortest contact between those is H–H at 2.42 Å. Between atoms other than H it is C–Cl at 3.55 Å.", "No moments survive from a start with parallel spins.", "The band gap is indirect, from a point near k = (0.03, 0.45, 0.35) to the zone-boundary point k = (0, 0, 0.5). The least direct gap lies at a point near k = (0.02, 0.31, 0.32). Here k is in the reciprocal axes of the conventional cell."]}, "run_times": {"relaxation_and_ground_state": ["The learned potential PET-MAD, first guess at the structure, which DFT may not use (26 atoms): 17 s on 4 vCPUs (Intel Xeon).", "r²SCAN+rVV10 single point, 2 runs (26 atoms, spin-polarised): 10 s (36 k-points) and 10 s (30 k-points) on 16 vCPUs (AMD EPYC).", "r²SCAN+rVV10 relaxation, 7 runs (26 atoms): from 12 s (72 k-points, 2 steps) to 86 s (64 k-points, 17 steps) on 16 vCPUs, summing to 3.1 min.", "r²SCAN+rVV10 single point with band energies, 3 runs (26 atoms, 36 k-points): from 8 s (bands at 15 k-points) to 13 s (bands at 114 k-points) on 16 vCPUs (AMD EPYC), summing to 32 s.", "Together these used 65 vCPU-minutes."]}}